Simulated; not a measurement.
{"formula": "C7H4AgBrO3", "space_group": "P2_1/c", "property": "relaxed structure and formation energy", "method": {"name": "r²SCAN+rVV10", "program": "dft", "known_error": "On molecular and organic crystals with hydrogen in our tests, none with a Hubbard U, it put 14 formation energies 0.1 eV per atom below their measured enthalpies, and made volumes 5% too small, on average. Its competing phases and elements may have used any of our builds. Put on one zero, their energies agreed within 0.13 meV per atom in nine of ten, but about one magnetic run in fifty ended in another state."}, "notes": ["The hull is built from a list of measured and predicted phases of these elements, in the same method. Most of those were relaxed by a learned potential and then loosely by DFT, which in a few left the potential's cell as it was.", "In our tests the cohesive energies of 22 transition metals missed by 0.4 eV per atom on average, and a compound carries its elements' errors in proportion.", "The formation energy leaves out zero-point energy, which matters with so much hydrogen.", "An organic compound can lie far above the hull and still keep, since its bonds change only over high barriers.", "The groups are judged by their atoms' distances, and leave out bonds to metals.", "A label such as H1 counts that element's sites, in the structure's order.", "Our list of phases has no other structure of this formula, so none was compared.", "r²SCAN+rVV10 puts Cu's and Ag's filled d levels too high, so such a compound's gap is typically 0.6 to 1.1 eV too narrow, and can close."], "structure": {"cell": {"a": 6.919, "b": 8.201, "c": 14.263, "beta": 116.02}, "sites": [["Ag", "4e", 0.0605, 0.029, 0.105], ["H", "4e", 0.0867, 0.1668, 0.3144], ["H", "4e", 0.2375, 0.7411, 0.7944], ["H", "4e", 0.3305, 0.5238, 0.1353], ["H", "4e", 0.3908, 0.5831, 0.4499], ["C", "4e", 0.1572, 0.196, 0.4843], ["C", "4e", 0.193, 0.536, 0.8762], ["C", "4e", 0.2205, 0.0264, 0.4733], ["C", "4e", 0.2535, 0.696, 0.8689], ["C", "4e", 0.3099, 0.5733, 0.0613], ["C", "4e", 0.3404, 0.7057, 0.4568], ["C", "4e", 0.3698, 0.7308, 0.0527], ["O", "4e", 0.0799, 0.217, 0.901], ["O", "4e", 0.1112, 0.0571, 0.2898], ["O", "4e", 0.1822, 0.2423, 0.5723], ["Br", "4e", 0.498, 0.6396, 0.6756]], "relaxed_in": "r²SCAN+rVV10", "before_relaxation": {"source": "a measured one from the Crystallography Open Database", "space_group": "P2_1/c", "cell": {"a": 7.316, "b": 8.171, "c": 14.379, "beta": 115.31}, "sites": [["Ag", "4e", 0.0636, 0.0283, 0.1078], ["H", "4e", 0.094, 0.16, 0.309], ["H", "4e", 0.2387, 0.7319, 0.8074], ["H", "4e", 0.3226, 0.5296, 0.1239], ["H", "4e", 0.3793, 0.6045, 0.4526], ["C", "4e", 0.1544, 0.1999, 0.4846], ["C", "4e", 0.1943, 0.5333, 0.8782], ["C", "4e", 0.2192, 0.0304, 0.4735], ["C", "4e", 0.2549, 0.6912, 0.8709], ["C", "4e", 0.3053, 0.5692, 0.0601], ["C", "4e", 0.3395, 0.7111, 0.4574], ["C", "4e", 0.3644, 0.7256, 0.0515], ["O", "4e", 0.0786, 0.2138, 0.9027], ["O", "4e", 0.1138, 0.0591, 0.2914], ["O", "4e", 0.1758, 0.2453, 0.5708], ["Br", "4e", 0.4859, 0.6436, 0.6721]]}}, "values": {"formation_energy_eV_per_atom": -0.323, "energy_above_hull_meV_per_atom": 262, "cohesive_energy_eV_per_atom": 5.1, "band_gap_eV": 2.71, "gap_is_direct": false, "least_direct_gap_eV": 2.73, "density_g_per_cm3": 2.96, "volume_Å3_per_atom": 11.36, "magnetic_order": "none", "covalent_groups_of_non_metals_per_formula_unit": {"C7H4BrO3": 1}, "dimensions_of_bonding": 2, "is_polar": false, "nearest_neighbours_Å": {"H–O": 1.01, "H–C": 1.08, "C–O": 1.25, "C–C": 1.38, "C–Br": 1.9, "Ag–O": 2.19}, "neighbours": {"Ag": "3 O (1 at 2.19, 1 at 2.22 and 1 at 2.51 Å, the nearest two 166° apart), 1 Ag at 2.78 Å and 1 Br at 3.07 Å [AgO₃Br, with angles of 87 to 166°]", "H1": "1 O at 1.01 Å, facing 1 O at 1.58 Å (O–H···O 152°)", "H2, H3 and H4": "1 C at 1.08 Å", "C1": "2 O at 1.25 and 1.28 Å (125° apart) and 1 C at 1.49 Å", "C2": "1 O at 1.34 Å and 2 C at 1.39 and 1.41 Å", "C3": "3 C (1 at 1.39, 1 at 1.41 and 1 at 1.49 Å)", "C4, C5 and C6": "1 H at 1.08 Å and 2 C at 1.38 to 1.39 Å (C–C–C 119 to 120°)", "C7": "2 C at 1.38 and 1.39 Å (121° apart) and 1 Br at 1.90 Å", "O1 and O3": "1 C at 1.25 to 1.28 Å and 1 Ag at 2.19 to 2.22 Å (C–O–Ag 122 to 125°)", "O2": "1 H at 1.01 Å, 1 C at 1.34 Å and 1 Ag at 2.51 Å (C–O–Ag 136°)", "Br": "1 C at 1.90 Å and 1 Ag at 3.07 Å (C–Br–Ag 87°)"}, "shortest_distances_of_other_pairs_Å": {"Ag–C": 2.9}, "lowest_mixture_of_other_formulas": [{"formula": "C", "share_of_atoms": 0.406}, {"formula": "H2O", "space_group": "R-3", "share_of_atoms": 0.375, "formation_energy_eV_per_atom": -1.067, "structure_is_from": "the Materials Project"}, {"formula": "AgBr", "space_group": "Fm-3m", "share_of_atoms": 0.125, "formation_energy_eV_per_atom": -0.436, "structure_is_from": "the Materials Project"}, {"formula": "CO2", "space_group": "Pa-3", "share_of_atoms": 0.094, "formation_energy_eV_per_atom": -1.384, "structure_is_from": "the Materials Project"}], "energy_above_that_mixture_meV_per_atom": 262}, "measured": ["Measured at an unlisted temperature: a = 7.316 Å, b = 8.171 Å, c = 14.379 Å and β = 115.31° (Cheng and Liu, Acta Crystallographica E, 2006; COD 2210739). The relaxed volume is 6.4% smaller. In the measured cell, the relaxed fractional coordinates put every atom but H within 0.09 Å of its measured place, and every H within 0.21 Å. A measured place of H is often rough, above all where it was found with X-rays, which hardly see H and put it too near the atom that it is bonded to."], "notes_on_the_results": {"notes": ["DFT reaches this structure both by itself and after a learned potential has taken the relaxation's first steps. No distortion of lower symmetry was looked for, except any that an order of spins or orbitals brings, so the crystal may be unstable against one.", "Its volume ends 6% smaller than in the measured structure from which it began. The calculation leaves out thermal and zero-point expansion.", "The strongest bonds, judged by their lengths, form layers, and the shortest contact between those is H–H at 2.07 Å. Between atoms other than H it is C–C at 3.28 Å.", "The formation energy is relative to fcc Ag, H₂ molecules, graphite, O₂ molecules and solid Br₂.", "No moments survive from a start with parallel spins.", "The band gap is indirect, from the zone-boundary point k = (0, 0.5, 0.5) to the zone-boundary point k = (0.5, 0, −0.5). The least direct gap lies at the zone-boundary point k = (0.5, 0, 0). Here k is in the reciprocal axes of the conventional cell."]}, "run_times": {"relaxation_and_ground_state": ["The learned potential PET-MAD, first guess at the structure, which DFT may not use (64 atoms): 3.7 min on 4 vCPUs (Intel Xeon).", "r²SCAN+rVV10 single point, 2 runs (64 atoms, spin-polarised): 17 s (12 k-points) and 17 s (18 k-points) on 16 vCPUs (AMD EPYC).", "r²SCAN+rVV10 relaxation, 5 runs (64 atoms): from 15 s (18 k-points, 2 steps) to 36 s (12 k-points, 13 steps) on 16 vCPUs (AMD EPYC), summing to 2.1 min.", "r²SCAN+rVV10 single point with band energies, 2 runs (64 atoms, 18 k-points): 25 s (bands at 44 k-points) and 45 s (bands at 42 k-points) on 16 vCPUs (AMD EPYC).", "Together these used 77 vCPU-minutes."]}}